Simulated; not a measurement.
{"formula": "La2PBr2", "space_group": "P-3m1", "property": "optical response and colour of a metal", "method": {"name": "r²SCAN+rVV10", "program": "dft", "known_error": "In our tests on 21 metals, its reflectance near 633 nm missed the measured one by 4 percentage points in the median, but by 19 to 28 in copper, TiN and AuAl₂, and in an earlier test by 38 in VN."}, "notes": ["The spectrum is that of independent particles, without local fields or spin–orbit coupling. The free electrons' damping isn't calculated, but taken as 0.1 eV. The transitions between bands are smeared by 0.1 eV, and their lifetimes, which would smooth peaks and dips, are left out.", "A reflectance is a flat surface's at normal incidence, and the colour is that of its mirror reflection in daylight. They and ε are means over polarisations. The film is free-standing and has that mean ε, and the sunlight is AM1.5G. The sphere is far smaller than the wavelength, and a value for a range is a mean over photon energy. The dip is the lowest clear local minimum from 390 to 750 nm, and its place is only rough.", "Local fields would change ε most for light polarised perpendicular to its layers. r²SCAN+rVV10 misplaces the f levels of La, so the transitions from or to them are unreliable.", "The lowest plasmon is taken as the first energy at which ε₁ rises through zero with an ε₂ under 2, or under 5 if that zero is sharp. The strongest peak of energy loss can lie far higher."], "values": {"unscreened_plasma_energy_of_free_electrons_eV": 2.87, "least_unscreened_plasma_energy_over_polarisations_eV": 0.47, "polarisation_of_plasmon_and_onset": "across c", "lowest_plasmon_eV": 1.41, "interband_onset_eV": 1.75, "width_of_clear_window_above_plasmon_eV": 0.34, "reflectance_percent": {"450 nm": 22, "550 nm": 13, "633 nm": 18, "650 nm": 18}, "permittivity_at_633_nm": {"ε1": 3.0, "ε2": 3.7}, "dip_in_reflectance": {"wavelength_nm": 560, "reflectance_percent": 13}, "interband_ε2": {"0.5 eV": 0.03, "0.75 eV": 0.48, "1 eV": 0.55, "1.25 eV": 0.36, "1.5 eV": 0.9, "2 eV": 3.1, "3 eV": 4.4, "5 eV": 3.1}, "colour_CIELAB": {"L*": 46, "a*": 6, "b*": -13, "C*": 14}, "sunlight_absorbed_by_an_opaque_piece_percent": 69, "daylight_through_a_10_nm_film_percent": 80, "width_of_hyperbolic_range_eV": 1.03, "absorption_of_a_small_sphere_in_water_um2_per_um3": {"400 to 700 nm": 9.1, "700 to 1350 nm": 17}, "mean_interband_ε2_from_800_to_2500_nm": 0.46}, "structure": {"cell": {"a": 4.251, "c": 10.044}, "sites": [["La", "2d", "1/3", "2/3", 0.1632], ["P", "1a", 0, 0, 0], ["Br", "2d", "1/3", "2/3", 0.6512]], "relaxed_in": "r²SCAN+rVV10", "starting_structure": "a calculated one from the Materials Project"}, "ground_state": {"method": "r²SCAN+rVV10", "program": "dft", "energy_above_hull_meV_per_atom": 0, "magnetic_order": "none"}, "notes_on_the_results": {"notes": ["The free electrons' plasma energy is 2.87 eV (3.5 across c and 0.5 along c). The plasmon is given for light polarised across c, where the crystal conducts best. With the transitions between bands, the lowest plasmon lies at 1.41 eV, where that polarisation's ε₁ rises through zero and ε₂, with the free electrons' part, is 0.76. By axis, the lowest plasmons are: 1.41 eV across c and none under 8 eV (a zero at 0.14 eV is too damped) along c.", "Up to 8 eV, the mean ε₂ of the transitions between bands has 6 peaks, of which the lowest in energy and the most prominent are 0.61 at 0.9 eV, 4.1 at 1.8 eV, 4.7 at 3.1 eV and 7.4 at 7.5 eV. For light polarised across c, the ε₂ of the transitions between bands first reaches 1 at 1.75 eV. It stays under 1 from the plasmon up to 1.75 eV, which is a clear window of 0.34 eV.", "At 633 nm, by axis, ε is 3.0 + 1.2i across c and 3.0 + 8.6i along c. Depending on the polarisation, it reflects 9% across c and 35% along c, a contrast of 25 points by the unrounded values.", "Between 0.5 and 5 eV, a small sphere of it in water absorbs with its most prominent peak at 1.15 eV, where its cross-section for each volume is 65 μm² per μm³ and ε is −3.4 + 1.3i for the polarisation that absorbs most. The sphere's plasmon needs ε₁ near −3.5 and a small ε₂.", "From 0.3 eV, the lowest energy that is looked at, to 1.33 eV the crystal is hyperbolic: ε₁ is negative for one polarisation and positive for another, and in both larger in size than ε₂. The loss matters least at 0.62 eV, where ε is −25 + 5.3i across c and 7.4 + 0.10i along c. Its upper end is set by the negative ε₁, and just beyond it ε is −0.78 + 0.83i across c."]}, "run_times": {"this_property": ["r²SCAN+rVV10 single point with independent-particle optics (5 atoms, 500 k-points, 67 empty bands): 15 min on 4 vCPUs (AMD EPYC)."]}}